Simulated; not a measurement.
{"material": "Au(111) on LiTaO₃(11−20) (lithium niobate structure)", "family": "metal films on oxides and halides", "design": {"metal": "Au(111)", "substrate": "LiTaO3(11-20)"}, "interface": "Au(111) on LiTaO₃(11−20) (lithium niobate structure)", "metal_structure": "fcc", "model": "A clean film on a clean face, at 0 K. It is strained to a common cell with at least six of its atoms to a layer, and never to a smaller one or a multiple of that, even where the two lattices match, so it usually meets the face at many different sites. The work of adhesion is the work to part them, or twice the metal's surface energy if that is less. The contact angle follows from it by the Young–Dupré equation.", "method": "r²SCAN+rVV10 with PAW, in the DFT code. The learned potential PET-MAD searched for the face's reconstruction and the film's placing, and DFT relaxed the lowest that it found, with the ceramic's lower half held and the film's outer layers rigid. There is no dipole correction. The search had left different reconstructions on the slab's top and its underside, and the film was laid on each. The first is the top's, and the second is the underside's, copied to the top. The work is counted from the more stable interface, which is the first, to the lower of the two bare slabs and of the two free films. The structures, the distances and the work before the sides relax are that interface's. The ceramic's surface energy is that of a slab with the lower of those two reconstructions on both sides, by r²SCAN+rVV10, with its own PAW datasets and a smooth cutoff centred on 540 eV. Each material's crystal, the ceramic's surface energy and the metal's were calculated once beforehand, and aren't among this design's timed runs. The crystals are from the DFT code, and a surface energy whose method isn't given above is from the DFT code.", "check_against_measurements": {"summary": "The work of adhesion was compared with published wetting, mostly read at second hand (Harding 1970, Ogino 1973, Li 1992, Gladkikh 2015, and others). Nearly all is of liquid drops, whose works were divided by 0.78, the median ratio of the liquids' measured tensions to the calculated surface energies. On 46 pairs, changes were 0.73 J/m² off, against 0.84 for predicting none, but changes of substrate alone were no better than predicting none, and Fe, Co and Ni on silica came out about 1 J/m² too low. So the least change is supported only for a change of metal. A single contact angle, fitted to all pairs, does better, at 0.60. Pairs that reacted in the laboratory were left out, though some are allowed here, such as Ti on MgO. The angle was not scored, and the height and the barrier are unchecked. Three pairs that were found later, on Y₂O₃ and BaTiO₃, were missed by 0.4 to 0.6 J/m², and leave those figures nearly as they are. Only 16 of the listed crystals were compared, so the rest are unchecked, as are films of Sb, Bi and compounds.", "properties": {"work of adhesion": {"bar": "missed, with an error in a change of 0.73 J/m² where at most 0.45 was allowed, and 73% of signs right where 80% were needed", "least_change_taken_as_resolved": "0.8 J/m²"}}, "failed": {"a work of adhesion's change between two substrates": "an error in a change of 0.68 J/m², against a bar of 0.45 and 0.60 for predicting no change"}}, "warnings": ["There is no Hubbard U, and no spin unless the metal is a magnet, so electrons that pass to the oxide's cations are poorly described."], "caution": "Some of these results are doubtful; see the notes after them.", "work_of_adhesion_J_per_m2": 0.44, "work_to_part_J_per_m2": 0.44, "work_to_part_before_sides_relax_J_per_m2": 0.76, "work_to_part_by_PET_MAD_J_per_m2": null, "given_back_as_sides_relax_J_per_m2": null, "contact_angle_degrees": 130, "metal_surface_energy_J_per_m2": 1.22, "ceramic_surface_energy_mean_of_both_faces_J_per_m2": 1.48, "first_layer_above_highest_ceramic_atom_angstrom": 2.24, "first_layer_to_nearest_ceramic_atom": {"Au–O": {"least_angstrom": 2.32, "mean_angstrom": 2.84, "film_atoms": 11, "film_atoms_near_the_least": 4, "near_means_within_angstrom": 0.35}, "Au–Li": {"least_angstrom": 3.11, "mean_angstrom": 3.46, "film_atoms": 11, "film_atoms_near_the_least": 6, "near_means_within_angstrom": 0.35}, "Au–Ta": {"least_angstrom": 3.16, "mean_angstrom": 3.63, "film_atoms": 11, "film_atoms_near_the_least": 3, "near_means_within_angstrom": 0.35}}, "in_the_top_angstrom_of_a_cell_of_the_bare_face": "3 O, 2 Li and 1 Ta, for the reconstruction under the film", "area_angstrom2": 81.3, "film_principal_strains": [0.0473, -0.0306], "angle_as_laid_between_film_shortest_in_plane_bond_and_face_shortest_repeat_degrees": 13.1, "k_mesh": [4, 3, 1], "electron_barrier_with_HSE06_edges_eV": 1.8, "ceramic_HSE06_gap_on_its_mesh_eV": 5.5, "barrier_range_over_the_middle_atoms_eV": 0.78, "barrier_definition": "The bulk's HSE06 conduction edge, lined up on the electrostatic potential at the slab's middle atoms, less the slab's r²SCAN+rVV10 Fermi level. The range is the span of those atoms' line-ups. That span is between single sites of a thin, relaxed slab, and isn't the mean's error. In 173 test designs the innermost atoms alone moved the mean by at most about 0.25 eV.", "crystals": ["LiTaO₃ is indexed in R3c, with a = 5.116 Å, c = 13.763 Å, as DFT relaxed it. It started from the Crystallography Open Database's entry 2101846, which PET-MAD relaxed first."], "structure_relaxed_by_PET_MAD": {"cell_angstrom": [[-7.479, 0.0, 0.0], [-0.963, -10.87, 0.0], [0.0, 0.0, 31.052]], "elements": ["O", "O", "O", "O", "O", "O", "Li", "Li", "Li", "Li", "Ta", "Ta", "Ta", "Ta", "O", "O", "O", "O", "O", "O", "O", "O", "O", "O", "O", "O", "Li", "Li", "Li", "Li", "Ta", "Ta", "Ta", "Ta", "O", "O", "O", "O", "O", "O", "O", "O", "O", "O", "O", "O", "Li", "Li", "Li", "Li", "Ta", "Ta", "Ta", "Ta", "O", "O", "O", "O", "O", "O", "O", "O", "O", "O", "O", "O", "Li", "Li", "Li", "Li", "Ta", "Ta", "Ta", "Ta", "O", "O", "O", "O", "O", "O", "Au", "Au", "Au", "Au", "Au", "Au", "Au", "Au", "Au", "Au", "Au", "Au", "Au", "Au", "Au", "Au", "Au", "Au", "Au", "Au", "Au", "Au", "Au", "Au", "Au", "Au", "Au", "Au", "Au", "Au", "Au", "Au", "Au", "Au", "Au", "Au", "Au", "Au", "Au", "Au", "Au", "Au", "Au", "Au"], "positions_angstrom": [[-5.947, -5.289, 5.868], [-6.428, -10.724, 5.868], [-0.573, -0.55, 6.548], [-1.054, -5.984, 6.548], [-7.687, -3.07, 6.185], [-8.168, -8.505, 6.185], [-6.702, -1.518, 5.5], [-7.184, -6.953, 5.5], [-4.035, -0.266, 7.16], [-4.516, -5.701, 7.16], [-1.447, -2.094, 7.436], [-1.928, -7.529, 7.436], [-7.146, -4.715, 7.097], [-7.628, -10.15, 7.097], [-3.223, -1.953, 7.128], [-3.704, -7.388, 7.128], [-5.798, -0.723, 8.332], [-6.279, -6.158, 8.332], [-1.393, -3.904, 8.319], [-1.874, -9.339, 8.319], [-1.125, -1.261, 9.078], [-1.606, -6.696, 9.078], [-6.229, -3.633, 8.541], [-6.71, -9.068, 8.541], [-3.891, -4.957, 9.152], [-4.372, -10.392, 9.152], [-4.778, -2.41, 8.436], [-5.259, -7.844, 8.436], [-7.641, -2.754, 9.97], [-8.123, -8.188, 9.97], [-5.816, -5.142, 9.916], [-6.298, -10.577, 9.916], [-2.151, -4.906, 9.919], [-2.632, -10.341, 9.919], [-7.619, -4.917, 10.551], [-8.1, -10.352, 10.551], [-2.277, -3.256, 10.812], [-2.758, -8.691, 10.812], [-4.949, -1.263, 10.929], [-5.428, -6.695, 10.93], [-5.172, -4.006, 11.474], [-5.653, -9.442, 11.474], [-2.114, -0.502, 11.534], [-2.596, -5.937, 11.532], [-7.368, -2.182, 11.859], [-7.847, -7.611, 11.856], [-7.377, -0.029, 12.376], [-7.856, -5.466, 12.373], [-3.873, -0.121, 12.37], [-4.356, -5.56, 12.363], [-1.844, -2.188, 12.471], [-2.325, -7.625, 12.467], [-5.57, -2.486, 12.517], [-6.051, -7.921, 12.514], [-3.646, -2.244, 13.134], [-4.126, -7.675, 13.13], [-5.7, -0.558, 13.353], [-6.166, -5.992, 13.365], [-1.378, -3.992, 13.301], [-1.855, -9.42, 13.306], [-1.244, -1.2, 14.029], [-1.726, -6.64, 14.024], [-6.071, -3.291, 14.181], [-6.534, -8.705, 14.182], [-3.851, -4.764, 14.793], [-4.338, -10.214, 14.761], [-3.715, -2.613, 15.236], [-4.256, -8.053, 15.192], [-7.631, -2.296, 15.23], [-8.125, -7.728, 15.236], [-5.804, -5.25, 15.025], [-6.276, -10.7, 15.018], [-1.905, -4.754, 14.91], [-2.39, -10.177, 14.916], [-7.628, -5.248, 15.664], [-8.098, -10.613, 15.658], [-1.886, -3.185, 15.87], [-2.442, -8.6, 15.864], [-4.854, -1.312, 15.94], [-5.322, -6.719, 15.988], [-9.587, -13.943, 18.401], [-11.808, -15.926, 18.389], [-11.346, -18.904, 18.388], [-10.046, -11.01, 18.385], [-14.417, -14.915, 18.37], [-14.018, -17.916, 18.375], [-13.598, -20.858, 18.384], [-12.235, -12.953, 18.452], [-9.191, -16.909, 18.427], [-16.2, -19.897, 18.436], [-14.886, -11.981, 18.46], [-9.029, -12.347, 20.81], [-11.24, -14.326, 20.809], [-10.816, -17.293, 20.795], [-10.399, -20.25, 20.81], [-13.869, -13.337, 20.832], [-13.457, -16.297, 20.789], [-13.021, -19.243, 20.775], [-11.652, -11.338, 20.82], [-16.084, -15.294, 20.795], [-15.642, -18.256, 20.794], [-15.242, -21.23, 20.826], [-8.443, -10.728, 23.185], [-10.658, -12.705, 23.185], [-10.241, -15.669, 23.185], [-9.823, -18.634, 23.185], [-13.29, -11.716, 23.185], [-12.873, -14.681, 23.185], [-12.456, -17.646, 23.185], [-12.038, -20.61, 23.185], [-15.505, -13.693, 23.185], [-15.088, -16.657, 23.185], [-14.67, -19.622, 23.185], [-9.642, -14.022, 25.552], [-11.856, -15.998, 25.552], [-11.439, -18.963, 25.552], [-10.059, -11.058, 25.552], [-14.489, -15.01, 25.552], [-14.071, -17.975, 25.552], [-13.654, -20.939, 25.552], [-12.274, -13.034, 25.552], [-9.224, -16.987, 25.552], [-16.286, -19.951, 25.552], [-14.906, -12.046, 25.552]]}, "structure_relaxed_by_DFT": {"cell_angstrom": [[-7.479, 0.0, 0.0], [-0.963, -10.87, 0.0], [0.0, 0.0, 31.052]], "elements": ["O", "O", "O", "O", "O", "O", "Li", "Li", "Li", "Li", "Ta", "Ta", "Ta", "Ta", "O", "O", "O", "O", "O", "O", "O", "O", "O", "O", "O", "O", "Li", "Li", "Li", "Li", "Ta", "Ta", "Ta", "Ta", "O", "O", "O", "O", "O", "O", "O", "O", "O", "O", "O", "O", "Li", "Li", "Li", "Li", "Ta", "Ta", "Ta", "Ta", "O", "O", "O", "O", "O", "O", "O", "O", "O", "O", "O", "O", "Li", "Li", "Li", "Li", "Ta", "Ta", "Ta", "Ta", "O", "O", "O", "O", "O", "O", "Au", "Au", "Au", "Au", "Au", "Au", "Au", "Au", "Au", "Au", "Au", "Au", "Au", "Au", "Au", "Au", "Au", "Au", "Au", "Au", "Au", "Au", "Au", "Au", "Au", "Au", "Au", "Au", "Au", "Au", "Au", "Au", "Au", "Au", "Au", "Au", "Au", "Au", "Au", "Au", "Au", "Au", "Au", "Au"], "positions_angstrom": [[-5.947, -5.289, 5.868], [-6.428, -10.724, 5.868], [-0.573, -0.55, 6.548], [-1.054, -5.984, 6.548], [-7.687, -3.07, 6.185], [-8.168, -8.505, 6.185], [-6.702, -1.518, 5.5], [-7.184, -6.953, 5.5], [-4.035, -0.266, 7.16], [-4.516, -5.701, 7.16], [-1.447, -2.094, 7.436], [-1.928, -7.529, 7.436], [-7.146, -4.715, 7.097], [-7.628, -10.15, 7.097], [-3.223, -1.953, 7.128], [-3.704, -7.388, 7.128], [-5.798, -0.723, 8.332], [-6.279, -6.158, 8.332], [-1.393, -3.904, 8.319], [-1.874, -9.339, 8.319], [-1.125, -1.261, 9.078], [-1.606, -6.696, 9.078], [-6.229, -3.633, 8.541], [-6.71, -9.068, 8.541], [-3.891, -4.957, 9.152], [-4.372, -10.392, 9.152], [-4.778, -2.41, 8.436], [-5.259, -7.844, 8.436], [-7.641, -2.754, 9.97], [-8.123, -8.188, 9.97], [-5.816, -5.142, 9.916], [-6.298, -10.577, 9.916], [-2.151, -4.906, 9.919], [-2.632, -10.341, 9.919], [-7.619, -4.917, 10.551], [-8.1, -10.352, 10.551], [-2.277, -3.256, 10.812], [-2.758, -8.691, 10.812], [-4.943, -1.267, 10.91], [-5.421, -6.697, 10.914], [-5.172, -4.0, 11.463], [-5.658, -9.432, 11.464], [-2.115, -0.502, 11.526], [-2.597, -5.94, 11.521], [-7.37, -2.175, 11.838], [-7.851, -7.602, 11.836], [-7.374, -0.019, 12.386], [-7.846, -5.46, 12.377], [-3.852, -0.076, 12.422], [-4.35, -5.534, 12.402], [-1.837, -2.196, 12.458], [-2.324, -7.639, 12.452], [-5.57, -2.472, 12.502], [-6.056, -7.899, 12.501], [-3.643, -2.242, 13.116], [-4.128, -7.666, 13.104], [-5.704, -0.546, 13.338], [-6.179, -5.971, 13.357], [-1.386, -4.005, 13.272], [-1.856, -9.428, 13.289], [-1.227, -1.206, 14.01], [-1.722, -6.648, 13.999], [-6.076, -3.294, 14.144], [-6.516, -8.707, 14.157], [-3.856, -4.779, 14.724], [-4.334, -10.248, 14.649], [-3.737, -2.652, 15.13], [-4.301, -8.113, 15.08], [-7.604, -2.278, 15.239], [-8.105, -7.686, 15.255], [-5.8, -5.245, 15.046], [-6.257, -10.698, 15.015], [-1.914, -4.78, 14.876], [-2.394, -10.192, 14.904], [-7.655, -5.321, 15.634], [-8.091, -10.603, 15.619], [-1.876, -3.189, 15.803], [-2.49, -8.58, 15.788], [-4.85, -1.354, 15.866], [-5.312, -6.774, 15.881], [-9.546, -13.926, 18.138], [-11.785, -15.919, 18.092], [-11.307, -18.897, 18.128], [-10.074, -11.002, 18.058], [-14.355, -14.887, 17.96], [-13.994, -17.891, 18.173], [-13.598, -20.844, 18.021], [-12.23, -12.922, 18.186], [-9.188, -16.908, 18.166], [-16.144, -19.857, 18.16], [-14.917, -11.954, 18.207], [-9.048, -12.347, 20.491], [-11.24, -14.331, 20.478], [-10.831, -17.297, 20.473], [-10.385, -20.272, 20.472], [-13.875, -13.351, 20.492], [-13.462, -16.279, 20.464], [-13.004, -19.265, 20.461], [-11.665, -11.333, 20.483], [-16.073, -15.283, 20.454], [-15.641, -18.25, 20.494], [-15.236, -21.242, 20.5], [-8.469, -10.747, 22.81], [-10.684, -12.723, 22.81], [-10.267, -15.687, 22.81], [-9.85, -18.652, 22.81], [-13.316, -11.735, 22.81], [-12.899, -14.699, 22.81], [-12.482, -17.664, 22.81], [-12.064, -20.628, 22.81], [-15.531, -13.711, 22.81], [-15.114, -16.676, 22.81], [-14.697, -19.64, 22.81], [-9.668, -14.04, 25.177], [-11.883, -16.017, 25.177], [-11.465, -18.981, 25.177], [-10.085, -11.076, 25.177], [-14.515, -15.029, 25.177], [-14.097, -17.993, 25.177], [-13.68, -20.958, 25.177], [-12.3, -13.052, 25.177], [-9.25, -17.005, 25.177], [-16.312, -19.97, 25.177], [-14.932, -12.064, 25.177]]}, "notes_on_the_results": {"warnings": ["The interface on the other reconstruction lies within 0.1 J/m² of this one, which is too near to tell which would form. It has a height of 2.23 Å. It has a barrier of 2.29 eV.", "The film lies on a reconstruction that, when bare, is 0.21 J/m² above the other. The work to part assumes that the face has time to rebuild as it's bared, and would be 0.65 J/m² if it hadn't.", "The face's reconstructions come from short searches, so the film or the bare face may prefer yet another."], "why_null": "work_to_part_by_PET_MAD_J_per_m2 and given_back_as_sides_relax_J_per_m2 weren't calculated for the slabs that give the work to part."}, "run_times": ["search of a film's placings with PET-MAD (124 atoms): 120 s on 16 vCPUs (AMD EPYC).", "r²SCAN+rVV10 relaxation of a slab, 5 runs (44 to 124 atoms): 58 to 620 s each on 16 vCPUs (AMD EPYC, Intel Xeon).", "r²SCAN+rVV10 single point of a bare slab, 2 runs (80 atoms): 73 to 102 s each on 16 vCPUs (AMD EPYC, Intel Xeon).", "r²SCAN+rVV10 single point of a bare film in the DFT code, 2 runs (44 atoms): 46 to 127 s each on 16 vCPUs (AMD EPYC, Intel Xeon).", "r²SCAN+rVV10 single point of a joined cell, 2 runs (124 atoms): 174 to 356 s each on 16 vCPUs (AMD EPYC, Intel Xeon).", "r²SCAN+rVV10 single point of a crystal (10 atoms): 14 s on 16 vCPUs (Intel Xeon).", "HSE06 single point of a crystal (10 atoms): 11 s on 16 vCPUs (AMD EPYC).", "search of a film's placings with PET-MAD (124 atoms): 107 s on 16 vCPUs (AMD EPYC).", "r²SCAN+rVV10 relaxation of a joined cell (124 atoms): 1,859 s on 16 vCPUs (Intel Xeon).", "r²SCAN+rVV10 relaxation of a bare slab, 2 runs (80 atoms): 248 to 521 s each on 16 vCPUs (Intel Xeon).", "r²SCAN+rVV10 relaxation of a bare film in the DFT code, 2 runs (44 atoms): 161 to 163 s each on 16 vCPUs (AMD EPYC)."]}